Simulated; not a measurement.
{"formula": "TiNiSb", "space_group": "F-43m", "property": "magnetic moments under pressure", "method": {"name": "r²SCAN, from cells of slightly less and more volume with the shape and atoms relaxed, at 0 K", "program": "dft", "known_error": "In our tests of r²SCAN on three strongly magnetic metals, the net moment's fall with pressure was within 12% of the measured one in two of them, but three times too small in YFe₂, and in 29 crystals whose d ln m/d ln V was 1 or more, another meta-GGA found no magnetic order in half, and typically differed by a factor of two in the rest."}, "notes": ["The values leave out spin–orbit coupling."], "caution": "The crystal's structure or ground state is in some doubt; see the notes after the results.", "values": {"log_moment_slope_with_log_volume": 4.83, "hydrostatic_bulk_modulus_GPa": 131}, "structure": {"cell": {"a": 5.917}, "sites": [["Ti", "4a", 0, 0, 0], ["Ni", "4c", 0.25, 0.25, 0.25], ["Sb", "4b", 0.5, 0.5, 0.5]], "relaxed_in": "r²SCAN", "starting_structure": "a measured one from the Crystallography Open Database"}, "ground_state": {"method": "r²SCAN", "program": "dft", "energy_above_hull_meV_per_atom": 52, "magnetic_order": "antiferromagnetic"}, "notes_on_the_results": {"notes": ["With 2% less and more volume (steps of 0.02 in ln V), and the shape and atoms relaxed, in the same magnetic order, the pressure changes by +2.75 and −2.50 GPa, which is a bulk modulus of 131 GPa.", "The integral of the spin density's size, which is 0.23 μB per atom, changes by −9.78% when squeezed and by +9.55% when stretched, so d ln m/d ln V is 4.83.", "The remaining notes are on the crystal's structure and ground state.", "Learned potentials relaxed some other structures of this formula and put them higher, and DFT didn't calculate them, so one may still be lower.", "DFT often gives a metal weak moments that the real one lacks, so this one's may not be real."]}, "run_times": {"this_property": ["r²SCAN relaxation in a fixed cell, 5 runs (6 atoms, 864 k-points, spin-polarised): from 12 s (2 steps) to 17 s (3 steps) on 16 vCPUs (AMD EPYC), summing to 74 s."]}}